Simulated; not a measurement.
{"formula": "Cs2Cu3HfF12", "space_group": "R-3m", "property": "magnetic ground state among collinear orders", "method": {"name": "r²SCAN", "program": "dft", "known_error": "On insulators without a U in our tests, it told rightly whether a magnet has a net moment or is an antiferromagnet in 124 of 135, missed measured ordered moments by 0.4 μB on average, and gave an order to 9 of 22 that really have none. Its competing phases and elements may have used one too. Put on one zero, their energies agreed within 0.13 meV per atom in nine of ten, but about one magnetic run in fifty ended in another state."}, "notes": ["The moments are spins alone, and a site's is that within a sphere whose radius is about 0.4 of its atom's shortest bond.", "A label such as F1 counts that element's sites, in the structure's order.", "The values with spin–orbit coupling rest on a further run, with no atom moved and the spins started along c. All the others leave it out."], "caution": "Some of these results are doubtful; see the notes after them.", "values": {"magnetic_order": "ferrimagnetic", "kind_of_order_is_decided_in_this_method": false, "net_moment_μB_per_formula_unit": 1.0, "magnetisation_T": 0.039, "site_moments_μB": {"Cu": [0.76, -0.73], "F1": [0.1, 0.0]}, "with_spin_orbit": {"sizes_of_spin_moments_μB": {"Cu": 0.75}, "net_spin_moment_μB_per_formula_unit": 1.0}, "without_it_on_the_same_k_points": {"sizes_of_spin_moments_μB": {"Cu": 0.75}, "net_spin_moment_μB_per_formula_unit": 1.0}, "list_of_orders": [{"order": "spins opposed in 2/3 of the Cu–Cu pairs at 3.56 Å, 2/3 at 6.17 Å and 13% at 7.13 Å", "energy_meV_per_magnetic_atom": -32}, {"order": "the ground state's order (spins opposed in 2/3 of the Cu–Cu pairs at 3.56 Å, 2/3 at 6.17 Å and 27% at 7.13 Å)", "energy_meV_per_magnetic_atom": -32}, {"order": "spins opposed in 2/3 of the Cu–Cu pairs at 3.56 Å, 1/3 at 6.17 Å and 53% at 7.13 Å", "energy_meV_per_magnetic_atom": -31}, {"order": "spins opposed in 1/3 of the Cu–Cu pairs at 3.56 Å, 2/3 at 6.17 Å and 2/3 at 7.13 Å", "energy_meV_per_magnetic_atom": -16.9}, {"order": "parallel spins", "energy_meV_per_magnetic_atom": 0}]}, "structure": {"cell": {"a": 7.13, "c": 20.55}, "sites": [["Cs", "6c", 0, 0, 0.3955], ["Cu", "9d", 0.5, 0, 0.5], ["Hf", "3a", 0, 0, 0], ["F", "18h", 0.1299, 0.8701, 0.1806], ["F", "18h", 0.1348, 0.8652, 0.9458]], "relaxed_in": "r²SCAN", "starting_structure": "a calculated one from the Materials Cloud three-dimensional crystals database, as copied in the data set Massive Atomic Diversity"}, "ground_state": {"method": "r²SCAN", "program": "dft", "energy_above_hull_meV_per_atom": 1}, "notes_on_the_results": {"notes": ["By their coarse meshes of k-points, the list's energies can be several meV off.", "The magnetic order is undecided, since the lowest states are too close to rank with confidence. One of them has opposed spins and no net moment, and the values are for another. Spins are opposed in 2/3 of the Cu–Cu pairs at 3.56 Å. The pairs that F bridges at over 140° are Cu–F–Cu at 3.56 Å (140°), 2/3 opposed.", "This is the lowest state found from seven collinear starts. The list's distances and energies, per Cu, are from rougher runs with fewer k-points, on the structure relaxed from parallel spins. With the two compared states relaxed and with the full k-points, this state lies 34 meV per Cu below parallel spins. The gap depends on the order: in r²SCAN and on the same k-points, another state, with opposed spins and no net moment, has a gap that is 0.17 eV wider. The list leaves out further states, from 0.0 up.", "By our own fit to the orders' energies, the Cu–Cu pairs at 3.56 Å favour opposed spins, yet this order has 1/3 of them parallel. So a non-collinear order, which this search leaves out, is likely to be lower.", "In its magnetic order, a distortion shifts atoms by up to 0.02 Å, which is averaged out in the structure that is given.", "Without a U, the gap in r²SCAN of a compound with moments on an open d shell can be several times too narrow."]}}